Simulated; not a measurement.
{"reaction": "AsH3 + NH3 → AsH2(NH2) + H2", "what": "Exchange of H in arsine with NH3, in the gas", "ligands": {"NH2": "amido"}, "about": "Each species is calculated as one uncharged molecule in vacuum, in its lowest form found, whatever its form in a real solid, liquid or vapour. Molecules are chosen to fill series, and some have never been made.", "series": ["Exchange of H in MH3 with NH3, in the gas", "Exchange of X in AsX3 with NH3, in the gas", "Exchange of H in AsH3 with a co-reactant, in the gas"], "method": {"program": "The DFT code, in Gaussian basis sets, with all electrons and scalar relativity (X2C).", "structures": "Shapes, conformers and spins were searched with the learned potential OrbMol-v2. The lowest few of each spin were then relaxed in PBE0-D3(BJ), which also gave the harmonic vibrations. That used x2c-TZVPPall on C and H, and the energies' basis on other atoms.", "energies": "Single points on those structures, each with a search for lower electronic states, in x2c-TZVPPall (quadruple zeta from K on) with added diffuse functions, and with no counterpoise correction. Open shells are unrestricted, and so is a singlet where that lowers it. Each species has the spin that is lowest in ωB97M-V, which is the main method. ωB97M(2) is a double hybrid.", "CCSD(T)": "On restricted Hartree–Fock orbitals, in x2c-TZVPPall, plus MP2's change on going to x2c-QZVPPall with added diffuse functions. Hf to Hg instead have cc-pwCVTZ-PP and cc-pwCVQZ-PP, with core potentials. The valence is correlated, with any shells just under it, and the rest is frozen. It isn't extrapolated to a complete basis.", "thermal_terms": "An ideal gas at 1 bar, of rigid rotors with PBE0-D3(BJ)'s unscaled harmonic vibrations. The entropy of modes under about 100 cm⁻¹ is damped by Grimme's formula. Only one conformer counts, so entropies and free energies of floppy molecules are rough. All the methods share these terms, and the spin–orbit shift.", "charges_and_bond_orders": "Intrinsic charges and spin populations come from the DFT code's own form of intrinsic atomic orbitals, and bond orders are Wiberg–Mayer indices in similar orbitals.", "spin_orbit_coupling": "Only degenerate radicals' first-order lowering is counted, from their PBE0 orbitals, or for a free atom from the DFT code's built-in PBE atom."}, "check_against_measurements": "This reaction counts as unchecked, as the check had too few cases like it. On 30 measured exchange enthalpies (nearly all the mean, per ligand, of replacing all of a centre's halides, methyls or hydrides with HF or water), ωB97M-V is off by a mean of 5 kJ/mol (11%), and passes the marks that were set beforehand.", "check_of_the_search": "Of 139 random reactions that were searched again, with 2.5 times the effort and other random starts, 0 of 263 species and 2 of 32 saddles came out over 4 kJ/mol lower. The largest fall in a barrier was 41 kJ/mol (13%). The reaction enthalpies moved by a mean of 0.1 kJ/mol (0.04%). That leaves out 1 whose repeat hadn't ended.", "products_less_reactants": {"enthalpy_at_298_K_kJ_per_mol": {"ωB97M-V": 55.5, "PBE0-D3(BJ)": 58.1, "r²SCAN-D4": 54.9, "ωB97M(2)": 54.6, "CCSD(T)": 56.3}, "agreement": "The 5 values agree on its sign. They span 3 kJ/mol, or 6% of ωB97M-V's.", "its_parts_kJ_per_mol": {"ωB97M-V electronic energy": 66.8, "spin–orbit shift": 0.0, "PBE0-D3(BJ) zero-point energy": -12.2, "heating to 298 K": 0.9}, "PBE0-D3(BJ)_entropy_at_298_K_J_per_mol_K": -12, "ωB97M-V_Gibbs_energy_at_1_bar_kJ_per_mol": {"298 K": 59, "500 K": 61, "700 K": 61}, "D3(BJ)_dispersion's_part_of_PBE0's_value_kJ_per_mol": -2.6}, "barrier": {"path": "One step, in the reactant's spin, in which one molecule of the co-reactant binds to the centre, and passes a hydrogen to the leaving ligand's donor atom. No other mechanism was searched, and one may be faster. Any complex of the two reactants isn't calculated here. Where a Lewis acid meets a base such as NH3 or H2O, the barrier from their complex can be higher by 100 kJ/mol or more.", "search": "It's the lowest found in 16 tries with the learned potential OrbMol-v2, refined in PBE0-D3(BJ). It was followed downhill to both sides in PBE0-D3(BJ) too.", "check_against_measurements": "This kind of step is unchecked, as the check had no such case. A check on 9 measured activation energies (of β-hydride elimination from alkyls of B, Al and Ga, and of the decay of SiH4, Si2H6 and GeH4) missed its marks, as only 5 gave a saddle in PBE0. With ωB97M-V added for such saddles, 9 of the same cases give one, and ωB97M-V is off by a mean of 10 kJ/mol (6.3%), and most on Si2H6, whose saddle lies under its products. Its changes between like molecules are 83% off, and too few are clear for a verdict.", "from_the_separate_reactants_to_the_saddle_without_tunnelling": {"enthalpy_at_298_K_kJ_per_mol": {"ωB97M-V": 243.7, "PBE0-D3(BJ)": 226.3, "r²SCAN-D4": 227.3, "ωB97M(2)": 249.6, "CCSD(T)": 253.4}, "agreement": "The 5 values agree on its sign. They span 27 kJ/mol, or 11% of ωB97M-V's.", "its_parts_kJ_per_mol": {"ωB97M-V electronic energy": 254.4, "spin–orbit shift": 0.0, "PBE0-D3(BJ) zero-point energy": -3.8, "heating to 298 K": -6.9}, "PBE0-D3(BJ)_entropy_at_298_K_J_per_mol_K": -134, "ωB97M-V_Gibbs_energy_at_1_bar_kJ_per_mol": {"298 K": 284, "500 K": 311, "700 K": 337}, "D3(BJ)_dispersion's_part_of_PBE0's_value_kJ_per_mol": -6.8}, "saddle_in_PBE0-D3(BJ)": {"imaginary_wavenumber_cm⁻¹": 994, "breaking": [{"bond": "N–H", "length_Å": 1.128, "order": 0.59}, {"bond": "As–H", "length_Å": 2.11, "order": 0.31}], "forming": [{"bond": "H–H", "length_Å": 1.289, "order": 0.26}, {"bond": "As–N", "length_Å": 1.999, "order": 0.68}], "moving_hydrogen's_intrinsic_charge_e": 0.27, "centre's_intrinsic_charge_e": 0.36, "atoms_Å": "As 0.000 0.000 0.000; H -0.656 1.296 -0.423; H -0.709 0.084 1.419; H 1.545 0.695 -1.258; N 1.508 0.897 0.959; H 1.933 1.034 -0.077; H 1.250 1.736 1.468; H 2.025 0.269 1.568"}}, "rates": {"method": "Transition-state theory for this one path, with no tunnelling or recrossing, for a free precursor molecule in 100 Pa of the co-reactant. It's capped where the step or its reverse would outrun the collisions of hard spheres 5 Å across. Where the two bind by over about 90 kJ/mol, most of the precursor can be held as their complex, and reacts more slowly than this. It's the forward rate alone, in the high-pressure limit, so a small molecule at a reactor's pressure can be far slower, and a surface far faster. The rates aren't checked against measurements, and an error of 10 kJ/mol changes one 8-fold at 300 °C. The methods share their entropies, whose error can be tenfold too, and isn't in the spread.", "200 °C": {"log10_of_the_rate_per_s": {"ωB97M-V": -23.9, "PBE0-D3(BJ)": -22.0, "r²SCAN-D4": -22.1, "ωB97M(2)": -24.6, "CCSD(T)": -25.0}, "spread_across_methods_in_powers_of_ten": 3.0, "in_ωB97M-V": {"set_by": "the saddle", "ΔH_kJ_per_mol": 244, "log10_of_the_prefactor_of_exp(−ΔH/RT)_per_s": 3.0}}, "300 °C": {"log10_of_the_rate_per_s": {"ωB97M-V": -19.1, "PBE0-D3(BJ)": -17.6, "r²SCAN-D4": -17.7, "ωB97M(2)": -19.7, "CCSD(T)": -20.0}, "spread_across_methods_in_powers_of_ten": 2.5, "in_ωB97M-V": {"set_by": "the saddle", "ΔH_kJ_per_mol": 244, "log10_of_the_prefactor_of_exp(−ΔH/RT)_per_s": 3.1}}, "400 °C": {"log10_of_the_rate_per_s": {"ωB97M-V": -15.8, "PBE0-D3(BJ)": -14.4, "r²SCAN-D4": -14.5, "ωB97M(2)": -16.2, "CCSD(T)": -16.5}, "spread_across_methods_in_powers_of_ten": 2.1, "in_ωB97M-V": {"set_by": "the saddle", "ΔH_kJ_per_mol": 245, "log10_of_the_prefactor_of_exp(−ΔH/RT)_per_s": 3.3}}}, "species": [{"species": "AsH3", "name": "arsine", "formula": "H3As", "spin": "singlet", "starts_relaxed": {"by the learned potential": 16, "by DFT, until clearly higher": 3}, "in_PBE0-D3(BJ)": {"bonds_to_the_centre": [{"ligand": "H", "count": 3, "distances_Å": {"As–H": 1.518}, "bond_order": 1.0, "relaxed_force_constant_N_per_m": 284, "ligand's_intrinsic_charge_e": -0.01}], "angles_degrees": {"H–As–H": [92]}, "centre's_charge_e": {"intrinsic": 0.03, "Bader": 0.8}, "dipole_moment_D": 0.23, "highest_filled_level_eV": -7.91, "orbital_gap_eV": 7.56, "zero_point_energy_kJ_per_mol": 57.3, "entropy_at_298_K_J_per_mol_K": 223, "strongest_harmonic_infrared_bands_[cm⁻¹,km/mol]": [[924, 24], [1016, 21], [2198, 75], [2213, 201]], "atoms_Å": "As 0.000 0.000 0.000; H -1.062 0.108 -1.080; H -0.704 1.030 0.864; H 0.853 1.067 -0.663"}}, {"species": "NH3", "name": "ammonia", "formula": "H3N", "smiles": "N", "spin": "singlet"}, {"species": "AsH2(NH2)", "name": "aminoarsine", "formula": "H4AsN", "spin": "singlet", "starts_relaxed": {"by the learned potential": 24, "by DFT, until clearly higher": 3}, "in_PBE0-D3(BJ)": {"bonds_to_the_centre": [{"ligand": "H", "count": 1, "distances_Å": {"As–H": 1.533}, "bond_order": 0.95, "relaxed_force_constant_N_per_m": 257, "ligand's_intrinsic_charge_e": -0.06}, {"ligand": "H", "count": 1, "distances_Å": {"As–H": 1.52}, "bond_order": 0.97, "relaxed_force_constant_N_per_m": 279, "ligand's_intrinsic_charge_e": -0.03}, {"ligand": "NH2", "count": 1, "distances_Å": {"As–N": 1.856}, "bond_order": 0.96, "relaxed_force_constant_N_per_m": 277, "ligand's_intrinsic_charge_e": -0.28}], "angles_degrees": {"H–As–H": [91], "H–As–N": [95, 101]}, "centre's_charge_e": {"intrinsic": 0.37, "Bader": 1.06}, "dipole_moment_D": 1.23, "highest_filled_level_eV": -7.53, "orbital_gap_eV": 6.96, "zero_point_energy_kJ_per_mol": 109.4, "entropy_at_298_K_J_per_mol_K": 273, "strongest_harmonic_infrared_bands_[cm⁻¹,km/mol]": [[572, 129], [819, 32], [1010, 27], [2118, 171], [2188, 119]], "atoms_Å": "As 0.000 0.000 0.000; H 0.717 -1.212 0.605; H 1.125 0.923 0.440; N -1.149 0.458 1.383; H -0.820 0.201 2.303; H -2.055 0.036 1.237"}}, {"species": "H2", "name": "hydrogen", "formula": "H2", "smiles": "[H][H]", "spin": "singlet"}], "run_times": ["search over shapes, conformers and spins, with the learned potential OrbMol-v2, 4 runs (2 to 6 atoms): 10 to 23 s each on 4 vCPUs (AMD EPYC).", "PBE0-D3(BJ) relaxations and vibrations, in the DFT code, 4 runs (2 to 6 atoms): 3 to 71 s each on 4 vCPUs (AMD EPYC).", "single points in four functionals, with PBE0's charges and bond orders, in the DFT code, 5 runs (2 to 8 atoms): 10 to 44 s each on 4 vCPUs (AMD EPYC).", "CCSD(T) in a triple-zeta basis, and MP2 in a quadruple-zeta one, in the DFT code, 3 runs (2 to 4 atoms): 3 to 5 s each on 4 vCPUs (AMD EPYC).", "CCSD(T) in a triple-zeta basis, and MP2 in a quadruple-zeta one, in the DFT code, 2 runs (6 to 8 atoms): 6 to 7 s each on 8 vCPUs (AMD EPYC).", "search for the saddle point, with the learned potential OrbMol-v2 (8 atoms): 61 s on 4 vCPUs (AMD EPYC).", "PBE0-D3(BJ) saddle search and vibrations, in the DFT code (8 atoms): 73 s on 4 vCPUs (AMD EPYC)."]}